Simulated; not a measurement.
{"formula": "HfCoNi2", "space_group": "P4/mmm", "property": "barrier to an atom's migration", "of": {"atom": "Ni", "mechanism": "interstitial", "path": "the easiest"}, "method": {"name": "a search for hops in the learned potential PET-OMat, which gave no path to be calculated in r²SCAN", "program": "UPET 0.3.1 and ASE 3.30", "known_error": "For self-interstitials in our tests, plain r²SCAN was within 0.06 eV of the measured barrier in four pure metals, and 0.8 eV above it in platinum."}, "notes": ["The search ran in the learned potential PET-OMat, in a supercell of 64 atoms that repeats every 10.3 Å, with the crystal's lattice held. The interstitial and its saddles were then relaxed again in a cell of 320 atoms (15.1 Å), whose energies are given.", "Within one search, any second potential only recalculates the energies, with no atom moved, and its figures aren't given here.", "The values leave out spin–orbit coupling.", "The remaining notes are on the crystal's structure and ground state.", "r²SCAN puts the magnetic metals Cr, Fe and Co too low in energy beside many of their compounds, so one that has been made can seem unstable, most of all where that element is among its competing phases.", "r²SCAN can give a metal moments that are too large, or that the real one lacks, and can choose the wrong order."], "caution": "Some of these results are doubtful; see the notes after them.", "structure": {"cell": {"a": 3.655, "c": 3.766}, "sites": [["Hf", "1a", 0, 0, 0], ["Co", "1c", 0.5, 0.5, 0], ["Ni", "2e", 0, 0.5, 0.5]], "relaxed_in": "r²SCAN", "starting_structure": "a calculated one from the Alexandria database"}, "values": {"barrier_eV": null}, "ground_state": {"method": "r²SCAN", "program": "dft", "energy_above_hull_meV_per_atom": 85, "magnetic_order": "ferromagnetic"}, "notes_on_the_results": {"notes": ["No barrier is given, since in the learned potential PET-OMat the extra Ni takes a site of Co and pushes that atom out, which would then move on in its place.", "The interstitial can rest in several forms. Form A is at (0.50, 0.50, 0.07), with 1 Co at 2.32 Å, 4 Ni at 2.44 to 2.50 Å and 4 Hf at 2.60 to 2.63 Å (1 atom of Co has moved 2.1 Å). Form B, which is 0.12 eV higher, is at (0.50, 0.50, 0.26), with 1 Co at 2.13 Å and 4 Ni at 2.27 Å (1 atom of Co has moved 1.1 Å). Form C, which is 0.19 eV higher, is a pair of Ni atoms 2.15 Å apart that share one Ni site.", "Energies are counted from the interstitial's lowest form. The interstitial's lowest hops are one from form C to form C, in which 3 atoms move together, by 1.06, 1.06 and 1.05 Å, with its saddle at 0.33 eV; one from form A to form C, in which 2 atoms move together, by 1.78 and 1.06 Å, at 0.33 eV; one from form B to form C, in which 2 atoms move together, by 1.16 and 1.06 Å, at 0.34 eV. Of 6 candidate hops, 5 were followed to a saddle, and 2 of those proved to be several hops in a row.", "As the potential relaxes them, without DFT, the hops that it followed to a saddle cross the crystal in the ab plane at 0.33 eV, which fails a check and may be far off. That figure doesn't count as a value. Every barrier, place, length and energy here, but the perfect crystal's, comes from structures that the learned potential relaxed and DFT didn't."]}, "run_times": {"this_property": ["The learned potential PET-OMat, relaxations and nudged elastic bands for an interstitial's hops, then single points of the smaller cell in MACE-MPA-0 (65 atoms, at least 5 paths, minima and saddles relaxed again with 321 atoms): 2.5 min on 16 vCPUs (Intel Xeon)."]}}